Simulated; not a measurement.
{"reaction": "Hf(OiPr)4 + NH3 → Hf(NH2)(OiPr)3 + iPrOH", "what": "Exchange of OiPr in tetraisopropoxohafnium with NH3, in the gas", "ligands": {"OiPr": "isopropoxo", "NH2": "amido"}, "about": "Each species is calculated as one uncharged molecule in vacuum, in its lowest form found, whatever its form in a real solid, liquid or vapour. Molecules are chosen to fill series, and some have never been made.", "series": ["Exchange of OiPr in M(OiPr)4 with NH3, in the gas", "Exchange of X in HfX4 with NH3, in the gas", "Exchange of OiPr in Hf(OiPr)4 with a co-reactant, in the gas"], "method": {"program": "The DFT code, in Gaussian basis sets, with all electrons and scalar relativity (X2C).", "structures": "Shapes, conformers and spins were searched with the learned potential OrbMol-v2. The lowest few of each spin were then relaxed in PBE0-D3(BJ), which also gave the harmonic vibrations. That used x2c-TZVPPall on C and H, and the energies' basis on other atoms.", "energies": "Single points on those structures, each with a search for lower electronic states, in x2c-TZVPPall (quadruple zeta from K on) with added diffuse functions, and with no counterpoise correction. Open shells are unrestricted, and so is a singlet where that lowers it. Each species has the spin that is lowest in ωB97M-V, which is the main method. ωB97M(2) is a double hybrid.", "thermal_terms": "An ideal gas at 1 bar, of rigid rotors with PBE0-D3(BJ)'s unscaled harmonic vibrations. The entropy of modes under about 100 cm⁻¹ is damped by Grimme's formula. Only one conformer counts, so entropies and free energies of floppy molecules are rough. All the methods share these terms, and the spin–orbit shift.", "charges_and_bond_orders": "Intrinsic charges and spin populations come from the DFT code's own form of intrinsic atomic orbitals, and bond orders are Wiberg–Mayer indices in similar orbitals.", "spin_orbit_coupling": "Its shift is that of self-consistent two-component PBE0, in a triple-zeta basis with spin–orbit core potentials on heavy atoms. A light degenerate radical has its first-order lowering instead, and a free F, Cl or Br atom has its hydride's shift plus that lowering (an atom's from the DFT code's built-in PBE atom)."}, "check_against_measurements": "This reaction counts as unchecked, as the check had too few cases like it. On 30 measured exchange enthalpies (nearly all the mean, per ligand, of replacing all of a centre's halides, methyls or hydrides with HF or water), ωB97M-V is off by a mean of 5 kJ/mol (11%), and passes the marks that were set beforehand.", "check_of_the_search": "Of 139 random reactions that were searched again, with 2.5 times the effort and other random starts, 0 of 263 species and 2 of 32 saddles came out over 4 kJ/mol lower. The largest fall in a barrier was 41 kJ/mol (13%). The reaction enthalpies moved by a mean of 0.1 kJ/mol (0.04%). That leaves out 1 whose repeat hadn't ended.", "products_less_reactants": {"enthalpy_at_298_K_kJ_per_mol": {"ωB97M-V": 73.5, "PBE0-D3(BJ)": 72.7, "r²SCAN-D4": 74.8, "ωB97M(2)": 76.6}, "agreement": "The 4 values agree on its sign. They span 4 kJ/mol, or 5% of ωB97M-V's.", "its_parts_kJ_per_mol": {"ωB97M-V electronic energy": 76.2, "spin–orbit shift": -0.2, "PBE0-D3(BJ) zero-point energy": 0.8, "heating to 298 K": -3.3}, "PBE0-D3(BJ)_entropy_at_298_K_J_per_mol_K": 32, "ωB97M-V_Gibbs_energy_at_1_bar_kJ_per_mol": {"298 K": 64, "500 K": 54, "700 K": 44}, "D3(BJ)_dispersion's_part_of_PBE0's_value_kJ_per_mol": 4.5}, "barrier": {"path": "One step, in the reactant's spin, in which one molecule of the co-reactant binds to the centre, and passes a hydrogen to the leaving ligand's donor atom. No other mechanism was searched, and one may be faster. Any complex of the two reactants isn't calculated here. Where a Lewis acid meets a base such as NH3 or H2O, the barrier from their complex can be higher by 100 kJ/mol or more.", "search": "It's the lowest found in 48 tries with the learned potential OrbMol-v2, refined in PBE0-D3(BJ). Only the potential's own saddle, which lies close by, was followed downhill to both sides.", "check_against_measurements": "This kind of step is unchecked, as the check had no such case. A check on 9 measured activation energies (of β-hydride elimination from alkyls of B, Al and Ga, and of the decay of SiH4, Si2H6 and GeH4) missed its marks, as only 5 gave a saddle in PBE0. With ωB97M-V added for such saddles, 9 of the same cases give one, and ωB97M-V is off by a mean of 10 kJ/mol (6.3%), and most on Si2H6, whose saddle lies under its products. Its changes between like molecules are 83% off, and too few are clear for a verdict.", "notes": ["In enthalpy the saddle lies below the separate products, so parting those takes more than this barrier."], "from_the_separate_reactants_to_the_saddle_without_tunnelling": {"enthalpy_at_298_K_kJ_per_mol": {"ωB97M-V": 34.4, "PBE0-D3(BJ)": 32.5, "r²SCAN-D4": 30.9, "ωB97M(2)": 37.6}, "agreement": "The 4 values agree on its sign. They span 7 kJ/mol, or 19% of ωB97M-V's.", "its_parts_kJ_per_mol": {"ωB97M-V electronic energy": 41.0, "spin–orbit shift": 0.0, "PBE0-D3(BJ) zero-point energy": -0.4, "heating to 298 K": -6.2}, "PBE0-D3(BJ)_entropy_at_298_K_J_per_mol_K": -186, "ωB97M-V_Gibbs_energy_at_1_bar_kJ_per_mol": {"298 K": 90, "500 K": 127, "700 K": 164}, "D3(BJ)_dispersion's_part_of_PBE0's_value_kJ_per_mol": -21.8}, "saddle_in_PBE0-D3(BJ)": {"imaginary_wavenumber_cm⁻¹": 386, "breaking": [{"bond": "N–H", "length_Å": 1.45, "order": 0.32}, {"bond": "Hf–O", "length_Å": 2.258, "order": 0.37}], "forming": [{"bond": "O–H", "length_Å": 1.091, "order": 0.51}, {"bond": "Hf–N", "length_Å": 2.224, "order": 0.55}], "moving_hydrogen's_intrinsic_charge_e": 0.35, "centre's_intrinsic_charge_e": 1.56, "atoms_Å": "Hf 0.000 0.000 0.000; C 1.684 -3.094 -1.631; C 0.365 -2.472 -2.044; C -0.820 -3.338 -1.658; O 0.234 -1.199 -1.475; H 1.833 -4.056 -2.124; H 1.703 -3.253 -0.550; H 2.514 -2.436 -1.893; H 0.365 -2.342 -3.135; H -0.856 -3.458 -0.572; H -0.747 -4.326 -2.116; H -1.754 -2.876 -1.981; C 2.674 -1.795 2.179; C 2.255 -0.339 2.264; C 3.439 0.579 2.500; O 1.595 0.038 1.093; H 1.801 -2.432 2.028; H 3.178 -2.113 3.094; H 3.357 -1.939 1.338; H 1.557 -0.232 3.109; H 3.111 1.618 2.552; H 4.153 0.486 1.679; H 3.948 0.329 3.434; C -1.432 -2.336 3.165; C -1.983 -1.193 2.332; C -2.205 0.058 3.164; O -1.120 -0.924 1.276; H -0.475 -2.049 3.608; H -1.269 -3.216 2.542; H -2.120 -2.603 3.970; H -2.951 -1.508 1.915; H -1.261 0.381 3.609; H -2.585 0.867 2.538; H -2.920 -0.125 3.970; C -3.840 -0.022 -0.596; C -3.016 1.075 -1.231; C -2.698 0.785 -2.685; O -1.821 1.245 -0.483; H -4.056 0.212 0.447; H -3.300 -0.971 -0.627; H -4.786 -0.143 -1.128; H -3.574 2.017 -1.169; H -2.109 1.592 -3.125; H -3.616 0.679 -3.266; H -2.125 -0.142 -2.769; N 0.408 1.979 -0.930; H -1.038 1.899 -0.868; H 0.926 2.680 -0.418; H 0.787 1.964 -1.868"}}, "rates": {"method": "Transition-state theory for this one path, with no tunnelling or recrossing, for a free precursor molecule in 100 Pa of the co-reactant. It's capped where the step or its reverse would outrun the collisions of hard spheres 5 Å across. Where the two bind by over about 90 kJ/mol, most of the precursor can be held as their complex, and reacts more slowly than this. It's the forward rate alone, in the high-pressure limit, so a small molecule at a reactor's pressure can be far slower, and a surface far faster. The rates aren't checked against measurements, and an error of 10 kJ/mol changes one 8-fold at 300 °C. The methods share their entropies, whose error can be tenfold too, and isn't in the spread.", "200 °C": {"log10_of_the_rate_per_s": {"ωB97M-V": -3.5, "PBE0-D3(BJ)": -3.3, "r²SCAN-D4": -3.1, "ωB97M(2)": -3.9}, "spread_across_methods_in_powers_of_ten": 0.7, "in_ωB97M-V": {"set_by": "the saddle", "ΔH_kJ_per_mol": 35, "log10_of_the_prefactor_of_exp(−ΔH/RT)_per_s": 0.4}}, "300 °C": {"log10_of_the_rate_per_s": {"ωB97M-V": -2.7, "PBE0-D3(BJ)": -2.6, "r²SCAN-D4": -2.4, "ωB97M(2)": -3.0}, "spread_across_methods_in_powers_of_ten": 0.6, "in_ωB97M-V": {"set_by": "the saddle", "ΔH_kJ_per_mol": 36, "log10_of_the_prefactor_of_exp(−ΔH/RT)_per_s": 0.5}}, "400 °C": {"log10_of_the_rate_per_s": {"ωB97M-V": -2.2, "PBE0-D3(BJ)": -2.0, "r²SCAN-D4": -1.9, "ωB97M(2)": -2.4}, "spread_across_methods_in_powers_of_ten": 0.5, "in_ωB97M-V": {"set_by": "the saddle", "ΔH_kJ_per_mol": 37, "log10_of_the_prefactor_of_exp(−ΔH/RT)_per_s": 0.7}}}, "species": [{"species": "Hf(OiPr)4", "name": "tetraisopropoxohafnium", "formula": "C12H28HfO4", "spin": "singlet", "starts_relaxed": {"by the learned potential": 52, "by DFT, until clearly higher": 2}, "in_PBE0-D3(BJ)": {"bonds_to_the_centre": [{"ligand": "OiPr", "count": 4, "distances_Å": {"Hf–O": 1.918}, "bond_order": 0.97, "relaxed_force_constant_N_per_m": 378, "ligand's_intrinsic_charge_e": -0.39}], "angles_degrees": {"O–Hf–O": [109, 110]}, "centre's_charge_e": {"intrinsic": 1.54, "Bader": 2.68}, "dipole_moment_D": 0.28, "highest_filled_level_eV": -7.36, "orbital_gap_eV": 7.09, "zero_point_energy_kJ_per_mol": 1026.5, "entropy_at_298_K_J_per_mol_K": 736, "strongest_harmonic_infrared_bands_[cm⁻¹,km/mol]": [[1052, 486], [1211, 1738], [2994, 204], [3124, 144], [3129, 311]], "atoms_Å": "Hf 0.000 0.000 0.000; C 1.742 -1.282 -3.388; C 1.019 -2.096 -2.332; C 1.944 -3.081 -1.641; O 0.440 -1.246 -1.390; H 2.159 -1.929 -4.163; H 2.560 -0.719 -2.931; H 1.058 -0.574 -3.859; H 0.211 -2.660 -2.819; H 2.763 -2.546 -1.154; H 2.371 -3.786 -2.357; H 1.401 -3.645 -0.882; C 2.559 0.912 2.973; C 2.804 0.910 1.475; C 3.842 -0.120 1.071; O 1.608 0.671 0.799; H 1.803 1.653 3.234; H 3.476 1.146 3.518; H 2.205 -0.070 3.296; H 3.165 1.905 1.180; H 3.988 -0.110 -0.010; H 3.511 -1.120 1.363; H 4.801 0.080 1.552; C -0.866 -1.655 3.584; C -1.784 -1.389 2.406; C -2.887 -0.408 2.755; O -1.044 -0.907 1.327; H -0.399 -0.723 3.913; H -0.077 -2.354 3.302; H -1.420 -2.079 4.423; H -2.245 -2.339 2.101; H -2.455 0.544 3.074; H -3.522 -0.222 1.888; H -3.510 -0.793 3.566; C -3.258 2.224 -0.616; C -1.910 2.354 -1.300; C -2.002 2.097 -2.792; O -0.996 1.474 -0.721; H -3.161 2.399 0.457; H -3.657 1.217 -0.764; H -3.974 2.942 -1.021; H -1.538 3.377 -1.144; H -1.020 2.190 -3.257; H -2.680 2.808 -3.270; H -2.375 1.087 -2.976"}}, {"species": "NH3", "name": "ammonia", "formula": "H3N", "smiles": "N", "spin": "singlet"}, {"species": "Hf(NH2)(OiPr)3", "name": "amidotriisopropoxohafnium", "formula": "C9H23HfNO3", "spin": "singlet", "starts_relaxed": {"by the learned potential": 48, "by DFT, until clearly higher": 2}, "in_PBE0-D3(BJ)": {"bonds_to_the_centre": [{"ligand": "NH2", "count": 1, "distances_Å": {"Hf–N": 2.041}, "bond_order": 0.98, "relaxed_force_constant_N_per_m": 306, "ligand's_intrinsic_charge_e": -0.4}, {"ligand": "OiPr", "count": 3, "distances_Å": {"Hf–O": 1.916}, "bond_order": 0.97, "relaxed_force_constant_N_per_m": 400, "ligand's_intrinsic_charge_e": -0.38}], "angles_degrees": {"N–Hf–O": [107, 108, 112], "O–Hf–O": [108, 113]}, "centre's_charge_e": {"intrinsic": 1.53, "Bader": 2.64}, "dipole_moment_D": 0.84, "highest_filled_level_eV": -6.67, "orbital_gap_eV": 6.37, "zero_point_energy_kJ_per_mol": 834.1, "entropy_at_298_K_J_per_mol_K": 657, "strongest_harmonic_infrared_bands_[cm⁻¹,km/mol]": [[607, 147], [1050, 258], [1208, 888], [1256, 220], [3128, 186]], "atoms_Å": "Hf 0.000 0.000 0.000; N -1.961 -0.503 -0.262; H -2.570 -0.145 -0.982; H -2.484 -1.162 0.295; C 1.950 -1.505 -3.200; C 1.965 -1.992 -1.763; C 3.371 -2.043 -1.195; O 1.169 -1.165 -0.973; H 0.928 -1.476 -3.581; H 2.368 -0.498 -3.259; H 2.539 -2.163 -3.842; H 1.540 -3.005 -1.733; H 3.351 -2.382 -0.158; H 3.822 -1.048 -1.223; H 4.002 -2.724 -1.770; C 1.563 3.630 0.036; C 0.812 2.972 -1.106; C 1.710 2.706 -2.299; O 0.229 1.780 -0.671; H 2.392 2.993 0.356; H 1.971 4.596 -0.269; H 0.902 3.786 0.890; H 0.000 3.642 -1.420; H 1.150 2.222 -3.100; H 2.532 2.046 -2.009; H 2.134 3.636 -2.684; C 1.475 1.169 3.532; C 1.085 -0.227 3.084; C 2.289 -1.143 2.960; O 0.404 -0.165 1.866; H 2.170 1.613 2.815; H 0.593 1.808 3.595; H 1.957 1.144 4.511; H 0.397 -0.652 3.827; H 1.982 -2.134 2.624; H 2.802 -1.244 3.918; H 2.996 -0.738 2.231"}}, {"species": "iPrOH", "name": "isopropanol", "formula": "C3H8O", "smiles": "CC(C)O", "spin": "singlet"}], "run_times": ["search over shapes, conformers and spins, with the learned potential OrbMol-v2, 4 runs (4 to 45 atoms): 11 to 563 s each on 4 vCPUs (AMD EPYC).", "PBE0-D3(BJ) relaxations and vibrations, in the DFT code (45 atoms): 393 s on 32 vCPUs (AMD EPYC).", "single points in four functionals, with PBE0's charges and bond orders, in the DFT code, 2 runs (45 to 49 atoms): 132 to 227 s each on 32 vCPUs (AMD EPYC).", "PBE0-D3(BJ) relaxations and vibrations, in the DFT code, 2 runs (4 to 12 atoms): 7 to 21 s each on 4 vCPUs (AMD EPYC).", "single points in four functionals, with PBE0's charges and bond orders, in the DFT code, 2 runs (4 to 12 atoms): 15 to 40 s each on 4 vCPUs (AMD EPYC).", "PBE0-D3(BJ) relaxations and vibrations, in the DFT code (37 atoms): 735 s on 16 vCPUs (AMD EPYC).", "single points in four functionals, with PBE0's charges and bond orders, in the DFT code (37 atoms): 274 s on 16 vCPUs (AMD EPYC).", "PBE0 single points without and with spin–orbit coupling, in the DFT code, 3 runs (37 to 49 atoms): 18 to 26 s each on 16 vCPUs (AMD EPYC).", "PBE0 single points without and with spin–orbit coupling, in the DFT code, 2 runs (4 to 12 atoms): 3 to 5 s each on 4 vCPUs (AMD EPYC).", "search for the saddle point, with the learned potential OrbMol-v2 (49 atoms): 3,167 s on 4 vCPUs (AMD EPYC).", "PBE0-D3(BJ) saddle search and vibrations, in the DFT code (49 atoms): 381 s on 32 vCPUs (AMD EPYC)."]}